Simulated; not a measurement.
{"formula": "CuZrTe2", "space_group": "P2_1/m", "property": "orbital make-up of the electronic states", "method": {"name": "r²SCAN+rVV10, with Löwdin's projections of the states", "program": "our DFT code", "known_error": "In our tests on 61 crystals, our DFT code and VASP agreed within 0.05 eV on a centre and 1 point on a share nine times in ten, but another choice of orbitals often changes a share by 10 to 60% of itself, and typically moves a centre by 0.1 eV, or by 0.3 for an early metal's d and 0.7 for a metal's p."}, "notes": ["Our DFT code projects the states on free atoms' orbitals, made orthogonal by Löwdin's method, and our own script averages over energy, so counts and shares are approximate.", "A shell's centre is the mean energy of the middle 80% of its filled states, over all its element's atoms, and its marks are the means around their 10% and 90% points. Its count includes its share of the bonds, so a formally empty shell has one too.", "Energies are from the Fermi level, and states are counted down to −12 eV, or −17 for Zr 4d, Te 5s and Te 5p. A shell may have gaps between its marks, so its centre is a mean and needn't be a level. Weight in a distant band can pull a mark far out, and the centre too.", "Densities of states are of both spins, and are converged to about 5%, except beside narrow peaks and in dips. Those at the Fermi level are averaged over about 0.1 eV, so beside a steep edge they take in its tail.", "The rest of the states lies in shells that aren't named, such as most elements' outer s, or in no orbital, as between the atoms. Most metals' empty p shells aren't projected on, so their neighbours' counts and shares take in part of that weight.", "These states are calculated without spin–orbit coupling, which would split Te 5p."], "caution": "The crystal's structure or ground state is in some doubt; see the notes after the results.", "structure": {"cell": {"a": 7.066, "b": 4, "c": 7.407, "beta": 109.02}, "sites": [["Cu", "2e", 0.1022, 0.25, 0.0936], ["Zr", "2e", 0.2989, 0.25, 0.5064], ["Te", "2e", 0.002, 0.25, 0.7253], ["Te", "2e", 0.4931, 0.25, 0.2192]], "relaxed_in": "r²SCAN+rVV10", "starting_structure": "a calculated one from the Alexandria database"}, "values": {"filled_shells": {"Cu 3d": {"electrons_per_atom": 9.8, "centre_eV": -3.11, "lower_mark_eV": -4.4, "upper_mark_eV": -1.9}, "Zr 4d": {"electrons_per_atom": 3.1, "centre_eV": -2.51, "lower_mark_eV": null, "upper_mark_eV": -0.3}, "Te 5s": {"electrons_per_atom": 1.8, "centre_eV": -11.89, "lower_mark_eV": -12.7, "upper_mark_eV": -8.8}, "Te 5p": {"electrons_per_atom": 4.5, "centre_eV": -3.52, "lower_mark_eV": -5.6, "upper_mark_eV": -1.5}}, "states_at_the_fermi_level_per_eV_per_atom": 0.35, "mean_states_per_eV_per_atom_in_ranges_from_the_fermi_level": {"−1.5 to 0 eV": 0.37, "−0.3 to 0 eV": 0.43, "0 to 0.3 eV": 0.32, "0 to 1.5 eV": 0.39}, "shares_at_the_fermi_level_percent": {"Zr 4d": 71, "Te 5p": 18, "Cu 3d": 4, "Te 5s": 1, "the rest": 7}, "states_at_the_fermi_level_per_eV_per_atom_of_its_element": {"Cu 3d": 0.051, "Zr 4d": 1.0, "Te 5s": 0.005, "Te 5p": 0.13}}, "ground_state": {"method": "r²SCAN+rVV10", "program": "our DFT code", "energy_above_hull_meV_per_atom": 93, "magnetic_order": "antiferromagnetic"}, "notes_on_the_results": {"notes": ["Part of Zr 4d lies far down, among the s bands, which pull its lower mark down to −7.1 eV, so that isn't given as a value.", "Within 1.5 eV of the Fermi level the density of states, per eV and atom and averaged over about 0.1 eV, is highest (0.73) at the lower end of that range. Within 1.5 eV of the Fermi level it is lowest (0.18) at −0.70 eV.", "The remaining notes are on the crystal's structure and ground state.", "DFT often gives a metal weak moments that the real one lacks, so this one's may not be real.", "In its magnetic order, a distortion strains the crystal by up to 0.4% and shifts atoms by up to 0.06 Å, which is averaged out in the structure that is given."]}, "run_times": {"this_property": ["Our DFT code, r²SCAN+rVV10 single point with density of states (16 atoms, 150 k-points, 900-point k-mesh for the density of states, spin-polarised): 2.6 min on 16 vCPUs (AMD EPYC)."]}}